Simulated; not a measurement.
{"material": "amorphous SiO₂/largely crystalline HfO₂ with an oxide layer of 50% Po and 50% Ta", "family": "dipole layers between amorphous silica and largely crystalline hafnia", "design": {"dopant": "Po", "codopant": "Ta", "share": 50}, "added_cations_1e14_per_cm2": {"Po": 3.63, "Ta": 3.63}, "method": "Learned potentials made this structure. NEP89 quenched the two films, and PET-MAD relaxed them, and then, with every mass set to 25 u, melted the middle of the stack at 5000 K, held it at 3200 K for 4.5 ps, cooled it to 1400 K in 9 ps and then to 100 K, and relaxed it. r²SCAN at 500 eV (PAW, Γ point, dipole correction) then relaxed it for up to 12 steps, towards 0.12 eV/Å. Atoms tagged 0 stayed where the potentials put them, and those tagged 2 moved as one body. The undoped stacks' and crystalline oxides' values were calculated beforehand in the DFT code, with the same PAW files. A threshold shift is the vacuum step of a blank, which is the same stack with a layer of HfO₂, less this stack's.", "check_against_measurements": "This method missed its check: for six elements, differences between mean shifts were 0.32 V off, where 0.25 was allowed and predicting no change gives 0.44. That supports a large change's direction, and not its size. The other quantities are unchecked. No measured shift was compared for Po.", "limits": "There is no silicon channel, gate metal or fixed charge, and the layer was put at the interface by hand. The potentials have no explicit long-range electrostatics. PET-MAD's energies favour large dipoles more than r²SCAN's do, so it probably exaggerates differences between layers. The slab's free faces can set its gap. The melt's height is fixed by an assumed volume for each oxide, which the added thickness mostly repeats.", "note": "This is one small glass. Its step scatters from glass to glass by 0.6 to 1.2 V, depending on the layer, so only the mean of many is a prediction. A state's shares are as the DFT code divides it among the atoms, and another division would give other shares.", "zero_of_the_shifts": "The blank only adds HfO₂ to HfO₂, which should shift nothing, yet its vacuum step lies 0.26 ± 0.05 V from that of the stack with no layer, for an unknown cause. So the zero of these shifts is unsure by about that much, and those from the blank were mostly more negative than the measured ones.", "threshold_shift_of_all_cells_V": {"mean": -0.796, "standard_error": 0.076, "cells": 125, "mean_from_the_stack_with_no_layer": -0.512}, "r2SCAN": {"vacuum_step_hafnia_less_silica_eV": -0.451, "slab_gap_eV": 0.759, "highest_filled_state_shares": {"O": 0.93, "Si": 0.0, "Hf": 0.05, "Po": 0.02, "Ta": 0.0}, "lowest_empty_state_shares": {"O": 0.43, "Si": 0.03, "Hf": 0.0, "Po": 0.54, "Ta": 0.0}, "threshold_shift_V": -1.378, "largest_force_left_eV_per_angstrom": 0.603, "dopants": {"Po": {"effective_coordination_number": 3.54, "oxygen_bond_angstrom": 2.08, "share_of_its_oxygens_on_Si": 0.29, "share_of_its_oxygens_on_Hf": 0.43}, "Ta": {"effective_coordination_number": 4.79, "oxygen_bond_angstrom": 1.921, "share_of_its_oxygens_on_Si": 0.26, "share_of_its_oxygens_on_Hf": 0.47}}, "Si_O_Si_bridges": 42, "oxygens_on_one_Si": 12, "O_O_bonds": 0}, "structure_from_the_learned_potentials": {"cell_angstrom": [10.5, 10.5, 30.0], "elements": "O O Si O O Si O O O O Si Si O Si O O Si Si Si O Si O O O Si Si O O O O Si Si O O O O Si O O O O O Si O Si Si O Si O O O O Si O O O O O O O O Si O Si Si Si O O Si O O O O O Hf O O O O O O Hf Hf Hf Hf O Hf Hf O O O O O O O Hf O Hf O O O O O O Hf O Hf Hf O O Hf O Hf O O O O O Hf Hf Hf O O Hf O O O Hf O O O Hf Hf O O Hf O O O O Hf Hf O O O O Po O O O Po O Po O O O O Ta Ta O O Ta O O Po O O O O Ta", "tags": "10011100110111100111001010010100011010000001010000110001011001111111010121122121211112211111222221211221122211222122111111112222111221221211222211111111111111111111111111", "positions_angstrom": [[0.192, 1.978, 16.927], [4.109, 6.675, 7.608], [1.584, 4.051, 8.132], [9.509, 8.124, 11.895], [5.938, 3.823, 11.235], [2.801, 3.833, 10.695], [2.352, 7.379, 5.855], [8.678, 5.124, 7.749], [6.482, 1.465, 11.945], [8.8, 3.389, 9.837], [1.629, 8.667, 6.576], [6.664, 2.991, 12.421], [2.926, 10.438, 16.73], [1.475, 9.058, 9.719], [9.342, 0.183, 12.026], [1.655, 8.47, 8.202], [7.398, 9.168, 8.665], [4.474, 5.555, 15.245], [9.246, 9.447, 10.988], [9.944, 2.108, 13.95], [3.836, 0.393, 6.434], [2.869, 3.189, 7.664], [5.812, 6.394, 11.451], [0.127, 3.354, 7.968], [6.101, 6.695, 13.013], [7.943, 5.652, 6.385], [7.91, 9.407, 5.565], [10.408, 9.438, 9.882], [6.96, 10.434, 7.745], [2.162, 0.032, 9.772], [5.672, 6.67, 8.028], [6.789, 10.482, 6.124], [5.194, 10.15, 5.884], [3.293, 2.376, 10.158], [5.271, 8.013, 13.275], [5.534, 3.272, 6.79], [9.053, 6.679, 12.397], [0.074, 8.82, 6.088], [6.182, 8.06, 8.724], [6.534, 6.389, 6.697], [7.602, 4.289, 5.512], [2.514, 9.981, 6.182], [3.943, 3.288, 6.434], [4.544, 0.244, 10.763], [9.007, 8.393, 6.291], [4.528, 9.108, 14.185], [3.984, 0.674, 8.039], [2.973, 6.073, 6.602], [8.116, 2.613, 7.415], [3.692, 1.853, 5.68], [2.546, 3.995, 12.292], [1.563, 4.244, 9.749], [9.042, 3.619, 8.263], [3.614, 4.779, 5.78], [7.008, 1.477, 5.479], [3.833, 5.03, 10.377], [8.846, 6.849, 5.738], [3.968, 2.005, 12.769], [0.014, 3.764, 11.994], [8.65, 8.45, 7.889], [5.913, 5.393, 8.996], [3.536, 0.855, 9.62], [1.975, 8.127, 10.955], [9.167, 4.111, 11.213], [4.996, 0.864, 12.209], [5.42, 5.157, 10.516], [8.917, 5.712, 11.083], [8.168, 3.605, 12.427], [7.038, 2.917, 6.249], [7.838, 9.504, 10.182], [1.665, 5.462, 7.354], [1.285, 4.085, 14.598], [0.419, 5.966, 24.514], [8.702, 4.107, 15.284], [2.485, 4.074, 20.392], [8.059, 7.707, 22.505], [5.339, 0.712, 22.7], [1.418, 2.372, 20.512], [8.104, 2.455, 24.46], [6.704, 9.475, 20.52], [0.414, 2.466, 24.519], [5.195, 2.656, 18.999], [2.766, 7.877, 20.396], [4.536, 9.642, 17.626], [4.788, 5.97, 18.68], [0.412, 9.468, 24.521], [6.811, 4.206, 24.087], [7.787, 7.823, 20.377], [9.266, 9.362, 20.852], [4.843, 8.976, 15.731], [9.102, 0.6, 18.875], [8.916, 8.06, 18.636], [8.059, 4.204, 22.502], [8.104, 9.452, 24.466], [5.338, 4.211, 22.697], [1.561, 7.717, 24.092], [0.089, 0.714, 22.703], [2.741, 0.699, 20.371], [2.809, 7.723, 22.505], [6.481, 10.186, 17.787], [1.31, 0.626, 18.725], [8.059, 0.703, 22.507], [5.338, 7.715, 22.699], [3.962, 2.477, 20.878], [7.16, 2.816, 15.626], [0.087, 7.716, 22.705], [4.223, 2.462, 22.986], [6.81, 7.707, 24.09], [5.088, 10.45, 13.517], [2.774, 6.034, 17.607], [1.559, 0.716, 24.095], [8.108, 5.951, 24.46], [9.474, 2.461, 22.989], [9.233, 2.42, 20.858], [5.662, 2.46, 24.514], [2.855, 9.468, 24.465], [10.112, 5.991, 13.419], [6.706, 2.193, 20.242], [7.933, 4.071, 20.292], [0.1, 9.494, 19.215], [10.426, 2.414, 18.962], [4.186, 0.82, 18.858], [6.611, 7.023, 18.888], [7.818, 0.571, 20.459], [2.81, 4.214, 22.501], [2.86, 5.966, 24.455], [2.857, 2.47, 24.463], [9.476, 5.96, 22.988], [2.923, 9.017, 13.675], [1.274, 7.886, 18.88], [4.083, 6.136, 20.721], [9.472, 9.463, 22.992], [6.808, 0.706, 24.092], [3.776, 4.077, 18.843], [5.666, 5.96, 24.511], [4.227, 5.963, 22.983], [8.712, 5.937, 20.767], [0.088, 4.211, 22.703], [3.216, 6.42, 14.645], [3.923, 9.511, 20.943], [1.564, 4.214, 24.09], [4.222, 9.464, 22.99], [5.661, 9.46, 24.518], [2.81, 0.72, 22.508], [1.586, 5.96, 20.316], [8.899, 3.74, 18.633], [0.558, 0.698, 13.098], [1.065, 4.111, 18.752], [3.964, 3.968, 15.208], [5.218, 5.847, 16.637], [8.197, 10.074, 16.747], [7.852, 8.11, 15.983], [2.178, 7.256, 12.98], [6.028, 2.752, 17.185], [0.149, 9.525, 17.117], [6.2, 3.06, 13.95], [10.25, 6.243, 17.045], [1.165, 0.442, 16.457], [10.071, 4.028, 13.966], [5.597, 5.586, 14.052], [7.611, 0.953, 15.362], [1.138, 6.011, 18.319], [1.473, 9.552, 20.704], [7.68, 6.831, 13.205], [8.186, 6.59, 17.283], [2.086, 1.567, 14.712], [0.306, 10.132, 14.751], [4.058, 8.031, 18.72], [6.17, 4.544, 19.426], [2.909, 3.075, 13.976]]}, "structure_after_r2SCAN": {"cell_angstrom": [10.5, 10.5, 30.0], "elements": "O O Si O O Si O O O O Si Si O Si O O Si Si Si O Si O O O Si Si O O O O Si Si O O O O Si O O O O O Si O Si Si O Si O O O O Si O O O O O O O O Si O Si Si Si O O Si O O O O O Hf O O O O O O Hf Hf Hf Hf O Hf Hf O O O O O O O Hf O Hf O O O O O O Hf O Hf Hf O O Hf O Hf O O O O O Hf Hf Hf O O Hf O O O Hf O O O Hf Hf O O Hf O O O O Hf Hf O O O O Po O O O Po O Po O O O O Ta Ta O O Ta O O Po O O O O Ta", "tags": "10011100110111100111001010010100011010000001010000110001011001111111010121122121211112211111222221211221122211222122111111112222111221221211222211111111111111111111111111", "positions_angstrom": [[0.064, 1.842, 16.5], [4.109, 6.675, 7.608], [1.584, 4.051, 8.132], [9.653, 8.444, 11.975], [5.817, 3.916, 11.394], [2.826, 3.831, 10.642], [2.352, 7.379, 5.855], [8.678, 5.124, 7.749], [6.676, 1.696, 12.03], [8.783, 3.614, 9.858], [1.629, 8.667, 6.576], [6.732, 3.224, 12.585], [2.686, 10.048, 16.362], [1.547, 9.067, 9.71], [9.293, 0.527, 11.718], [1.655, 8.47, 8.202], [7.398, 9.168, 8.665], [4.52, 5.573, 14.952], [9.301, 9.632, 10.913], [9.704, 2.39, 13.797], [3.836, 0.393, 6.434], [2.869, 3.189, 7.664], [5.929, 6.526, 11.207], [0.127, 3.354, 7.968], [6.034, 6.905, 12.758], [7.943, 5.652, 6.385], [7.91, 9.407, 5.565], [10.51, 9.536, 9.854], [6.96, 10.434, 7.745], [2.359, -0.048, 9.9], [5.672, 6.67, 8.028], [6.789, 10.482, 6.124], [5.194, 10.15, 5.884], [3.353, 2.4, 10.095], [4.864, 7.995, 12.905], [5.534, 3.272, 6.79], [8.992, 7.031, 12.366], [0.074, 8.82, 6.088], [6.182, 8.06, 8.724], [6.534, 6.389, 6.697], [7.602, 4.289, 5.512], [2.514, 9.981, 6.182], [3.943, 3.288, 6.434], [4.794, 0.426, 10.702], [9.007, 8.393, 6.291], [4.505, 9.196, 13.959], [3.984, 0.674, 8.039], [2.973, 6.073, 6.602], [8.116, 2.613, 7.415], [3.692, 1.853, 5.68], [2.453, 3.822, 12.2], [1.576, 4.251, 9.73], [9.042, 3.619, 8.263], [3.614, 4.779, 5.78], [7.008, 1.477, 5.479], [3.804, 5.104, 10.432], [8.846, 6.849, 5.738], [4.137, 2.029, 12.837], [-0.031, 4.12, 11.956], [8.65, 8.45, 7.889], [5.913, 5.393, 8.996], [3.653, 0.873, 9.63], [1.989, 8.04, 10.908], [9.126, 4.473, 11.173], [5.223, 1.01, 12.174], [5.408, 5.184, 10.514], [8.92, 6.086, 11.02], [8.106, 4.086, 12.402], [7.038, 2.917, 6.249], [7.874, 9.503, 10.159], [1.665, 5.462, 7.354], [1.246, 4.156, 14.49], [0.187, 5.717, 24.059], [8.653, 4.366, 15.264], [2.218, 3.843, 19.976], [7.827, 7.458, 22.05], [5.107, 0.463, 22.245], [1.16, 2.133, 20.054], [7.871, 2.206, 24.004], [6.48, 9.176, 20.183], [0.182, 2.217, 24.064], [4.935, 2.422, 18.662], [2.564, 7.65, 19.956], [4.361, 9.457, 17.364], [4.619, 5.75, 18.339], [0.18, 9.22, 24.065], [6.579, 3.957, 23.632], [7.604, 7.557, 19.961], [9.052, 9.169, 20.396], [4.894, 8.912, 15.454], [8.835, 0.278, 18.337], [8.753, 7.837, 18.24], [7.827, 3.955, 22.046], [7.871, 9.203, 24.01], [5.106, 3.962, 22.242], [1.329, 7.468, 23.636], [-0.144, 0.465, 22.248], [2.475, 0.458, 19.961], [2.577, 7.474, 22.049], [6.284, 10.087, 17.643], [1.035, 0.392, 18.282], [7.827, 0.454, 22.052], [5.106, 7.466, 22.244], [3.682, 2.239, 20.444], [7.409, 2.758, 15.915], [-0.146, 7.467, 22.249], [3.991, 2.213, 22.531], [6.578, 7.458, 23.634], [5.334, 10.396, 13.322], [2.638, 5.776, 17.084], [1.327, 0.467, 23.639], [7.876, 5.702, 24.005], [9.242, 2.212, 22.533], [9.015, 2.179, 20.32], [5.43, 2.211, 24.059], [2.622, 9.219, 24.009], [9.946, 6.284, 13.447], [6.46, 1.952, 19.904], [7.711, 3.783, 19.833], [-0.125, 9.2, 18.766], [10.214, 2.15, 18.502], [3.876, 0.631, 18.436], [6.421, 6.773, 18.543], [7.53, 0.276, 19.994], [2.578, 3.966, 22.046], [2.628, 5.718, 24.0], [2.625, 2.221, 24.007], [9.244, 5.712, 22.532], [2.855, 9.26, 13.591], [1.142, 7.681, 18.35], [3.873, 5.914, 20.302], [9.24, 9.214, 22.536], [6.576, 0.458, 23.636], [3.532, 3.866, 18.455], [5.434, 5.711, 24.056], [3.994, 5.714, 22.527], [8.538, 5.628, 20.236], [-0.144, 3.962, 22.248], [3.216, 6.452, 14.379], [3.696, 9.294, 20.464], [1.332, 3.965, 23.634], [3.99, 9.215, 22.534], [5.429, 9.211, 24.062], [2.577, 0.472, 22.052], [1.397, 5.761, 19.817], [8.447, 3.259, 17.956], [0.366, 1.112, 12.859], [0.722, 3.923, 18.34], [4.0, 4.017, 14.952], [5.244, 5.818, 16.339], [7.97, 9.75, 16.496], [7.621, 7.639, 15.632], [2.114, 7.51, 12.992], [5.793, 2.493, 16.893], [-0.185, 9.376, 16.608], [6.491, 3.178, 14.151], [10.139, 6.09, 16.56], [0.988, 0.26, 16.087], [9.994, 4.321, 13.943], [5.615, 5.72, 13.744], [7.868, 0.962, 15.393], [1.005, 5.801, 17.822], [1.232, 9.288, 20.247], [7.542, 7.392, 12.959], [8.054, 6.258, 16.915], [2.018, 1.558, 14.609], [0.186, 10.216, 14.254], [3.884, 7.78, 18.307], [5.96, 4.294, 19.036], [2.856, 3.044, 13.896]]}, "run_times": ["melt and quench of 2 cells with the learned potential PET-MAD, 64 runs (170 atoms): 2,126 to 9,686 s each on 4 vCPUs (AMD EPYC, Intel Xeon).", "r²SCAN relaxation, 126 runs (170 atoms): 477 to 2,727 s each on 16 vCPUs (AMD EPYC, Intel Xeon).", "HSE06 single point, 4 runs (170 atoms): 732 to 1,342 s each on 16 vCPUs (AMD EPYC, Intel Xeon)."]}